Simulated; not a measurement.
{"formula": "Gd2CoGa8", "space_group": "P4/mmm", "property": "electric field gradients and quadrupole couplings", "method": {"name": "r²SCAN", "program": "dft", "known_error": "In our tests on 74 crystals, none a known magnet or with a U, 83 quadrupole couplings lay typically 10% from the measured ones, but small ones can be far off, and in four salts with nearly degenerate d orbitals Fe's Mössbauer splittings were mostly 1.6 to 3 times too large."}, "notes": ["The gradients are for atoms at rest. Vzz is the tensor's principal value of largest size. A coupling is the size of eQVzz/h, for the isotope's tabulated quadrupole moment Q (Stone, IAEA, INDC(NDS)-0833, 2021). A site's number counts its element's sites in the structure's order.", "Spin–orbit coupling is left out, which can move the gradients at and beside Gd. In our tests it moved some heavy elements' by next to nothing, and Bi's in Bi₂Se₃ by over half.", "The gradient at Gd is less sure than the known error says: in our tests on three metals, Gd's was 0.4 to 1.6 times the measured one.", "The gradients are those of the magnetic state, whose order, uneven filling of the orbitals or slight distortion can give a site a gradient or an asymmetry that the structure's symmetry forbids. Where it makes a site's atoms differ, the largest is given. An NQR line leaves out the hyperfine field of that order, which would split it.", "The remaining notes are on the crystal's structure and ground state.", "r²SCAN puts the magnetic metals Cr, Fe and Co too low in energy beside many of their compounds, so one that has been made can seem unstable, most of all where that element is among its competing phases.", "r²SCAN can choose the wrong magnetic order in a metal."], "caution": "Some of these results are doubtful; see the notes after them.", "values": {"sites": {"Gd": {"Vzz_1e21_V_per_m2": -0.33, "asymmetry": 0.98, "isotope": "155Gd", "quadrupole_coupling_size_MHz": 10.3, "highest_NQR_line_MHz": 5.89}, "Co": {"Vzz_1e21_V_per_m2": -0.99, "asymmetry": 0.3, "isotope": "59Co", "quadrupole_coupling_size_MHz": 10.1, "highest_NQR_line_MHz": 2.14}, "Ga1": {"Vzz_1e21_V_per_m2": 7.16, "asymmetry": 0.1, "Vzz_axis": "at right angles to c", "isotope": "69Ga", "quadrupole_coupling_size_MHz": 29.6, "highest_NQR_line_MHz": 14.8}, "Ga2": {"Vzz_1e21_V_per_m2": 6.42, "asymmetry": 0.04, "Vzz_axis": "along c", "isotope": "69Ga", "quadrupole_coupling_size_MHz": 26.5, "highest_NQR_line_MHz": 13.3}, "Ga3": {"Vzz_1e21_V_per_m2": 12.9, "asymmetry": 0.42, "Vzz_axis": "at right angles to c", "isotope": "69Ga", "quadrupole_coupling_size_MHz": 53.5, "highest_NQR_line_MHz": 27.5}}}, "structure": {"cell": {"a": 4.219, "c": 11.08}, "sites": [["Gd", "2g", 0, 0, 0.3047], ["Co", "1a", 0, 0, 0], ["Ga", "2e", 0, 0.5, 0.5], ["Ga", "2h", 0.5, 0.5, 0.3024], ["Ga", "4i", 0, 0.5, 0.1147]], "relaxed_in": "r²SCAN", "starting_structure": "a calculated one from the Materials Project"}, "ground_state": {"method": "r²SCAN", "program": "dft", "energy_above_hull_meV_per_atom": 23, "magnetic_order": "antiferromagnetic"}, "notes_on_the_results": {"notes": ["By Löwdin's projections, Ga1's p orbital along the axis of Vzz holds 0.54 electrons, and the two across it 0.70 each on average; Ga2's p orbital along the axis of Vzz holds 0.59 electrons, and the two across it 0.70 each on average; Ga3's p orbital along the axis of Vzz holds 0.52 electrons, and the two across it 0.77 each on average. These counts move charge from anions to cations, so they compare only between sites with like neighbours, and to about 0.03 electron. In our tests such counts followed large changes of a gradient, but not always those of about 10%.", "At Gd and Co, a coarser mesh of k-points may change the gradient by up to a quarter, or by 0.04 × 10²¹ V/m² where it is small.", "Where the asymmetry is near 1, Vzz's sign and axis say little."]}, "run_times": {"this_property": ["r²SCAN single point with electric field gradients, 2 runs (22 atoms, spin-polarised): 83 s (520 k-points) and 1.9 min (240 k-points) on 16 vCPUs.", "r²SCAN single point (22 atoms, 240 k-points, spin-polarised): 72 s on 16 vCPUs (AMD EPYC).", "Together these used 71 vCPU-minutes."]}}